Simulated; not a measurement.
{"formula": "C8H6CdCl2N4", "space_group": "Cmcm", "property": "electronic permittivity and Born charges", "method": {"name": "HSE06 perturbation theory, with the ions held, on the structure from r²SCAN+rVV10", "program": "dft", "known_error": "In our tests of HSE06 on 19 crystals without moments, the electronic permittivity was typically 2% from the measured one, and at worst 35% too low, but no tested crystal was molecular or hydrogen-bonded."}, "notes": ["The indices and the reflectance, at normal incidence, hold well below the gap and above the vibrations, and the polarisability is by Clausius and Mossotti's relation. A single permittivity is a mean over directions, and the single index and the reflectance follow from the mean electronic permittivity. The principal indices are listed lowest first, and the birefringence is their spread.", "Tensors have x along a and y in the plane of a and b, and a Born tensor is that of the atom at its site's listed position, with a row for each direction of the field. An element's sites are numbered in the structure's order.", "The structure's stability wasn't tested in HSE06.", "The remaining notes are on the crystal's structure and ground state.", "The gap in r²SCAN+rVV10 is typically 20 to 30% too narrow, by our tests."], "structure": {"cell": {"a": 11.688, "b": 11.552, "c": 7.421}, "sites": [["Cd", "4c", 0, 0.0103, 0.25], ["C", "8g", 0.063, 0.4893, 0.25], ["C", "8g", 0.1269, 0.3881, 0.25], ["C", "8g", 0.1262, 0.5929, 0.25], ["C", "8g", 0.2452, 0.3984, 0.25], ["N", "8g", 0.2015, 0, 0.25], ["N", "8g", 0.2394, 0.5982, 0.25], ["H", "8g", 0.0844, 0.6766, 0.25], ["H", "8g", 0.0894, 0.3025, 0.25], ["H", "8g", 0.2003, 0.8229, 0.25], ["Cl", "8f", 0, 0.161, 0.5091]], "relaxed_in": "r²SCAN+rVV10", "starting_structure": "a measured one from the Crystallography Open Database"}, "values": {"electronic_permittivity": 3.07, "refractive_index": 1.75, "principal_refractive_indices": [1.561, 1.764, 1.912], "birefringence": 0.351, "reflectance_below_the_gap": 0.075, "electronic_polarisability_Å3_per_formula_unit": 24.4, "electronic_permittivity_tensor": [[3.65, 0, 0], [0, 3.11, 0], [0, 0, 2.44]], "born_charges_e": [{"site": "Cd", "mean": 2.64, "tensor": [[3.04, 0, 0], [0, 2.22, 0], [0, 0, 2.65]]}, {"site": "C1", "mean": 0.15, "tensor": [[0.51, 0.17, 0], [0, -0.11, 0], [0, 0, 0.05]]}, {"site": "C2", "mean": -0.13, "tensor": [[-0.4, 0.05, 0], [0.32, 0.05, 0], [0, 0, -0.06]]}, {"site": "C3", "mean": 0.02, "tensor": [[-0.34, -0.12, 0], [-0.22, 0.31, 0], [0, 0, 0.1]]}, {"site": "C4", "mean": 0.18, "tensor": [[0.32, -0.14, 0], [-0.43, 0.07, 0], [0, 0, 0.15]]}, {"site": "N1", "mean": -0.51, "tensor": [[-0.98, -0.23, 0], [0.15, -0.21, 0], [0, 0, -0.35]]}, {"site": "N2", "mean": -0.3, "tensor": [[-0.11, -0.29, 0], [0.36, -0.46, 0], [0, 0, -0.32]]}, {"site": "H1", "mean": 0.17, "tensor": [[0.1, 0.03, 0], [-0.01, 0.21, 0], [0, 0, 0.21]]}, {"site": "H2", "mean": 0.22, "tensor": [[0.14, -0.01, 0], [0.02, 0.28, 0], [0, 0, 0.23]]}, {"site": "H3", "mean": 0.17, "tensor": [[0.14, 0, 0], [-0.04, 0.2, 0], [0, 0, 0.16]]}, {"site": "Cl", "mean": -1.29, "tensor": [[-0.9, 0, 0], [0, -1.45, -0.02], [0, -0.01, -1.5]]}]}, "ground_state": {"method": "r²SCAN+rVV10", "program": "dft", "energy_above_hull_meV_per_atom": 308, "magnetic_order": "none"}, "notes_on_the_results": {"notes": ["Light that passes straight through the layers has indices of 1.561 and 1.912, which differ by 0.351."]}, "run_times": {"this_property": ["HSE06 single point (42 atoms, 16 k-points): 41 s on 16 vCPUs (Intel Xeon).", "HSE06 DFPT permittivity and Born charges with their ground state (42 atoms, 16 k-points, further k-points of its own for the field's response): 1.7 min on 32 vCPUs (Intel Xeon).", "Together these used 65 vCPU-minutes."]}}